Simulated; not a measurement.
{"formula": "AlP", "space_group": "F-43m", "property": "a dopant's or impurity's charge states, levels and formation energy", "of": {"defect": "Ru on Al's site"}, "series": ["Guests on Al's site in AlP (F-43m)", "Ru on Al's site in different crystals"], "results": {"r²SCAN": {"method": {"name": "r²SCAN supercell at one k-point, searched from several starting structures in PBEsol, corrected for its size, and set against HSE06's band edges, with the energies of the states that are stable or nearly so from a larger supercell of 128 atoms", "program": "VASP 6.6.1 for the supercells and the alignment of the band edges, and our DFT code for the host's permittivities, gap in HSE06 and competing phases, with our own scripts for the search, the relaxations and the size correction", "known_error": "As it's run here, against 33 measured levels of 4d and 5d metals on a site (21 in Si or Ge), this method was 0.18 eV off on average, or 14% of the gap (35% at worst), and mostly too high, where guessing mid-gap is 26% off. Any that it didn't find in the gap (5) count as at its edge. That passed our mark. The tests of the method as it's run here weren't blind: the calculation, and our rules for which values count, were refined after results on those cases had been seen, though nothing was fitted to them. Formation energies were checked only for 8 interstitial 3d metals in Si, and were 0.43 eV (16%) from measured ones on average, and mostly too low.", "formation_energies": "They are VASP's, all lowered by 0.02 eV, which is our DFT code's difference from it on single points at a charge of +1, each with its own elements. That is because VASP's PAW files here are lighter."}, "values": {"host_band_gap_in_HSE06_eV": 2.28, "stable_charges": [1, 0, -1], "transition_levels": [{"charges": "+1/0", "above_valence_band_eV": 1.26, "below_conduction_band_eV": 1.02}, {"charges": "0/-1", "above_valence_band_eV": 1.93, "below_conduction_band_eV": 0.35}], "formation_energy_with_fermi_level_at_valence_band_top_eV": {"+1": 1.33, "0": 2.59, "-1": 4.53, "-2": 7.17}, "formation_energy_with_fermi_level_in_mid_gap_eV": 2.47, "growth_for_these_energies": {"favours_the_defect": "most", "chemical_potentials_from_elements_at_0_K_eV": {"Ru": -0.7, "Al": -0.81}, "in_equilibrium_with": ["solid RuP₂ from the Materials Project", "solid Ru₂Al₃ from the Materials Project"]}, "unpaired_electrons": {"+1": 0, "0": 1, "-1": null}, "capture_of_a_carrier": {"charge_before": 0, "captures": "hole", "zero_phonon_line_eV": 1.26, "relaxation_energy_eV": 0.24, "mean_phonon_energy_meV": 39, "huang_rhys_factor": 6.2, "classical_barrier_to_nonradiative_capture_eV": 1.08, "emission_peak_if_radiative_eV": 1.02, "emission_width_at_300_K_eV": 0.29}}, "bader_charges": {"method": "Bader's partition of r²SCAN's density in our DFT code, on VASP's structures and spins, in units of e. They are usually much smaller than formal charges.", "by_the_cell's_charge": {"+1": {"guest": 0.26, "atom_that_it_replaces": 2.21, "nearest_neighbours": [{"element": "P", "count": 4, "mean_charge": -1.55, "in_the_perfect_crystal": -2.21}]}, "0": {"guest": 0.23, "atom_that_it_replaces": 2.21, "nearest_neighbours": [{"element": "P", "count": 4, "mean_charge": -1.68, "in_the_perfect_crystal": -2.21}]}, "−1": {"guest": 0.17, "atom_that_it_replaces": 2.21, "nearest_neighbours": [{"element": "P", "count": 4, "mean_charge": -1.82, "in_the_perfect_crystal": -2.21}]}}}, "second_code": {"method": "Our DFT code repeated the stable states in r²SCAN as single points on VASP's structures and spins, with its own PAW files and its own energies of the elements. It then searched each for a lower electronic state, with the spin free and the atoms held. The structures, the band edges, any change in a larger supercell and any hydrogen-like estimate are taken from the first calculation, so those aren't checked.", "levels_above_valence_band": {"(+1/0)": {"VASP_eV": 1.26, "dft_eV": 1.26, "difference_as_percent_of_the_gap": -0.4}, "(0/−1)": {"VASP_eV": 1.93, "dft_eV": 1.92, "difference_as_percent_of_the_gap": -0.5}}, "formation_energy_from_the_elements_in_mid_gap": {"VASP_eV": 2.6, "dft_eV": 2.58, "difference_as_percent": -0.9}, "search_by_charge": {"+1": "It found no state more than 0.05 eV lower.", "0": "It found no state more than 0.05 eV lower.", "−1": "It found no state more than 0.05 eV lower."}}, "g0w0": {"method": "Our DFT code ran G₀W₀ from r²SCAN, without spin–orbit coupling, on the host's own cell, with a k-mesh of 4×4×4, and on the defect's closed shells, with the supercell's 54 sites and one k-point. A closed shell's quasiparticle gives the level with the atoms held, and our own code corrects that for the cell's size, taking its charge as a point. VASP's energy of the relaxation that follows is added where an electron leaves, and subtracted where one arrives. A level that takes several electrons at once is the mean of its steps. These levels weren't converged in the cell's size or checked against measurements, and a d or f level can depend strongly on the functional from which G₀W₀ starts.", "host's_gap_eV": 2.67, "levels": {"(+1/0)": {"r²SCAN's_level_as_percent_of_HSE06's_gap": 55, "G₀W₀'s_level_above_its_valence_band_eV": 1.38, "as_percent_of_its_gap": 52, "steps": [{"from_charge": 1, "to_charge": 0, "G₀W₀'s_level_with_the_atoms_held_eV": 1.54, "r²SCAN's_relaxation_energy_eV": 0.26, "change_in_a_larger_supercell_eV": 0.1}]}}}}, "HSE06": {"method": {"name": "HSE06 supercell at one k-point, with the atoms relaxed from where r²SCAN left them after a search in PBEsol, and corrected for its size, with r²SCAN's changes of energy in a larger supercell of 128 atoms", "program": "Our DFT code, after the semilocal runs in VASP 6.6.1, with our own scripts for the search, the relaxations and the size correction", "known_error": "As it's run here, against 33 measured levels of 4d and 5d metals on a site (21 in Si or Ge), this method was 0.12 eV off on average, or 10% of the gap (32% at worst), and mostly too high, where guessing mid-gap is 26% off. Any that it didn't find in the gap (6) count as at its edge. That passed our mark. The tests of the method as it's run here weren't blind: the calculation, and our rules for which values count, were refined after results on those cases had been seen, though nothing was fitted to them."}, "values": {"host_band_gap_eV": 2.28, "stable_charges": [1, 0, -1], "transition_levels": [{"charges": "+1/0", "above_valence_band_eV": 1.13, "below_conduction_band_eV": 1.15}, {"charges": "0/-1", "above_valence_band_eV": 1.81, "below_conduction_band_eV": 0.48}], "capture_of_a_carrier": {"charge_before": 1, "captures": "electron", "zero_phonon_line_eV": 1.15, "relaxation_energy_eV": 0.25, "mean_phonon_energy_meV": 39, "huang_rhys_factor": 6.5, "classical_barrier_to_nonradiative_capture_eV": 0.8, "emission_peak_if_radiative_eV": 0.9, "emission_width_at_300_K_eV": 0.29}}}, "DD-RSH-CAM": {"method": {"name": "DD-RSH-CAM supercell at one k-point, with the atoms relaxed from where r²SCAN left them after a search in PBEsol, and corrected for its size, with r²SCAN's changes of energy in a larger supercell of 128 atoms", "program": "Our DFT code, after the semilocal runs in VASP 6.6.1, with our own scripts for the search, the relaxations and the size correction", "known_error": "As it's run here, against 31 measured levels of 4d and 5d metals on a site (21 in Si or Ge), this method was 0.17 eV off on average, or 13% of the gap (32% at worst), and mostly too high, where guessing mid-gap is 25% off. Any that it didn't find in the gap (6) count as at its edge. That passed our mark. It gave no value for 2 more. The tests of the method as it's run here weren't blind: the calculation, and our rules for which values count, were refined after results on those cases had been seen, though nothing was fitted to them."}, "values": {"host_band_gap_eV": 2.49, "stable_charges": [1, 0, -1], "transition_levels": [{"charges": "+1/0", "above_valence_band_eV": 1.19, "below_conduction_band_eV": 1.3}, {"charges": "0/-1", "above_valence_band_eV": 1.86, "below_conduction_band_eV": 0.63}], "capture_of_a_carrier": {"charge_before": 1, "captures": "electron", "zero_phonon_line_eV": 1.3, "relaxation_energy_eV": 0.27, "mean_phonon_energy_meV": 39, "huang_rhys_factor": 7.0, "classical_barrier_to_nonradiative_capture_eV": 0.95, "emission_peak_if_radiative_eV": 1.02, "emission_width_at_300_K_eV": 0.3}}}}, "agreement": "The functionals r²SCAN, HSE06 and DD-RSH-CAM agree that this defect can turn positive (a donor level) or negative (an acceptor level), and that it is stable at a charge of +1, 0 and −1. A level counts here however deep it is, and needn't dope the crystal. Of the levels that can be compared, (0/−1) differs most: r²SCAN, HSE06 and DD-RSH-CAM put it 85%, 79% and 75% of the way up their gaps, and differ by 10% of the gap. These results aren't independent: the hybrids start from r²SCAN's structures and spins, or from each other's, and try no other charge, and r²SCAN takes HSE06's band edges.", "formation_energy_from_the_elements_in_mid_gap": {"about": "The guest comes from its element at 0 K, and any atom that it replaces returns to its own, so no compound limits their chemical potentials. The Fermi level is in the middle of HSE06's gap, and each method has its own lowest charge there. The elements have r²SCAN's structures and magnetic orders in each method, but for weak moments and moves worth under 0.05 eV, and any change that r²SCAN found in a larger supercell is added in each. Unless it's noted otherwise, the r²SCAN and rev-vdW-DF2 values are VASP's, shifted by our DFT code's difference from it on single points in r²SCAN. The HSE06 value comes from the same code and supercells as its levels, with no dispersion forces. The rev-vdW-DF2 value comes from single points in VASP on r²SCAN's structures and spins, at each charge within 0.5 eV of the lowest in r²SCAN. HSE06's and rev-vdW-DF2's formation energies haven't been checked against measurements. The charge in mid-gap is +1 in r²SCAN, 0 in HSE06, +1 in rev-vdW-DF2. HSE06's value rests on elemental Ru, and a hybrid is poorly suited to a metal with partly filled d bands.", "r²SCAN": {"program": "VASP, shifted towards our DFT code", "charge": 1, "energy_eV": 2.58}, "HSE06": {"program": "our DFT code", "charge": 0, "energy_eV": 2.48, "by_charge_with_fermi_level_at_valence_band_top_eV": {"+1": 1.35, "0": 2.48, "−1": 4.28}}, "rev-vdW-DF2": {"program": "VASP, shifted towards our DFT code", "charge": 1, "energy_eV": 2.68}, "agreement": {"on_the_sign": "they agree", "spread_eV": 0.2, "spread_as_percent_of_the_mean_size": 8}}, "explaining_quantities": {"about": "These are for the first supercell, and the charges that came out stable, except those whose energy is only an estimate. Each functional relaxes from the last one's structure, and stops once it's predicted to gain under 8 meV more (16 in r²SCAN, after its first step), so distances may be a few hundredths of an Å off its own minimum, or still the last one's. One k-point can split bonds that should be equal, by as much as 6% for a soft centre in a narrow gap, and so a splitting of that size doesn't show a real distortion. A guest's move off its site may be false too. Orbitals are Kohn–Sham ones at the supercell's one k-point, which misses the band edges, and count from that functional's own valence-band top with no correction for the cell's charge, so they aren't transition levels. The nearest atoms needn't all be bonded.", "host_band_edges_on_r²SCAN's_structure_with_the_mean_potentials_aligned": {"r²SCAN": {"valence_band_top_eV": 0.0, "conduction_band_bottom_eV": 1.93}, "HSE06": {"valence_band_top_eV": -0.3, "conduction_band_bottom_eV": 1.98}}, "host_static_permittivity_in_r²SCAN_principal_values": [9.5, 9.5, 9.5], "r²SCAN": {"moments_and_shares": "within VASP's atomic spheres", "nearest_atoms_of_the_replaced_atom_Å": {"P": [2.37, 2.37, 2.37, 2.37]}, "by_charge": {"+1": {"nearest_atoms_Å": {"P": [2.3, 2.3, 2.31, 2.31]}, "guest_off_its_site_Å": 0.04, "largest_move_of_a_host_atom_Å": 0.09, "the_cell's_moment_μB": 0, "highest_filled_orbital": {"eV": -0.08, "percent_on_the_guest": 56}, "lowest_empty_orbital": {"eV": 1.17, "percent_on_the_guest": 66}}, "0": {"nearest_atoms_Å": {"P": [2.31, 2.31, 2.32, 2.33]}, "guest_off_its_site_Å": 0.07, "largest_move_of_a_host_atom_Å": 0.1, "the_cell's_moment_μB": 1, "moment_on_the_guest_μB": 0.53, "highest_filled_orbital": {"eV": 0.92, "percent_on_the_guest": 64}, "lowest_empty_orbital": {"eV": 1.59, "percent_on_the_guest": 65}}, "-1": {"is_settled": false, "nearest_atoms_Å": {"P": [2.31, 2.31, 2.35, 2.35]}, "guest_off_its_site_Å": 0.03, "largest_move_of_a_host_atom_Å": 0.11, "the_cell's_moment_μB": 2, "moment_on_the_guest_μB": 1.07, "highest_filled_orbital": {"eV": 1.42, "percent_on_the_guest": 64}, "lowest_empty_orbital": {"eV": 1.93, "percent_on_the_guest": 63}}}}, "HSE06": {"moments_and_shares": "Hirshfeld's and Voronoi's, in our DFT code", "nearest_atoms_of_the_replaced_atom_Å": {"P": [2.37, 2.37, 2.37, 2.37]}, "by_charge": {"+1": {"nearest_atoms_Å": {"P": [2.28, 2.28, 2.29, 2.29]}, "guest_off_its_site_Å": 0.05, "largest_move_of_a_host_atom_Å": 0.12, "the_cell's_moment_μB": 0, "highest_filled_orbital": {"eV": -0.23, "percent_on_the_guest": 4}, "lowest_empty_orbital": {"eV": 1.64, "percent_on_the_guest": 36}}, "0": {"nearest_atoms_Å": {"P": [2.29, 2.29, 2.3, 2.32]}, "guest_off_its_site_Å": 0.08, "largest_move_of_a_host_atom_Å": 0.13, "the_cell's_moment_μB": 1, "moment_on_the_guest_μB": 0.56, "highest_filled_orbital": {"eV": 0.71, "percent_on_the_guest": 33}, "lowest_empty_orbital": {"eV": 2.05, "percent_on_the_guest": 35}}, "-1": {"nearest_atoms_Å": {"P": [2.3, 2.3, 2.35, 2.35]}, "guest_off_its_site_Å": 0.03, "largest_move_of_a_host_atom_Å": 0.12, "the_cell's_moment_μB": 2, "moment_on_the_guest_μB": 1.15, "highest_filled_orbital": {"eV": 1.25, "percent_on_the_guest": 34}, "lowest_empty_orbital": {"eV": 2.41, "percent_on_the_guest": 34}}}}, "DD-RSH-CAM": {"moments_and_shares": "Hirshfeld's and Voronoi's, in our DFT code", "nearest_atoms_of_the_replaced_atom_Å": {"P": [2.37, 2.37, 2.37, 2.37]}, "by_charge": {"+1": {"nearest_atoms_Å": {"P": [2.27, 2.27, 2.28, 2.28]}, "guest_off_its_site_Å": 0.05, "largest_move_of_a_host_atom_Å": 0.13, "the_cell's_moment_μB": 0, "highest_filled_orbital": {"eV": -0.24, "percent_on_the_guest": 2}, "lowest_empty_orbital": {"eV": 1.92, "percent_on_the_guest": 35}}, "0": {"nearest_atoms_Å": {"P": [2.29, 2.29, 2.31, 2.33]}, "guest_off_its_site_Å": 0.07, "largest_move_of_a_host_atom_Å": 0.12, "the_cell's_moment_μB": 1, "moment_on_the_guest_μB": 0.65, "highest_filled_orbital": {"eV": 0.57, "percent_on_the_guest": 29}, "lowest_empty_orbital": {"eV": 2.3, "percent_on_the_guest": 34}}, "-1": {"nearest_atoms_Å": {"P": [2.3, 2.3, 2.36, 2.36]}, "guest_off_its_site_Å": 0.02, "largest_move_of_a_host_atom_Å": 0.11, "the_cell's_moment_μB": 2, "moment_on_the_guest_μB": 1.31, "highest_filled_orbital": {"eV": 1.12, "percent_on_the_guest": 30}, "lowest_empty_orbital": {"eV": 2.64, "percent_on_the_guest": 33}}}}}, "structure": {"host": {"relaxed_in": "r²SCAN", "relaxed_by": "our DFT code", "cell": {"a": 5.478}, "sites": [["Al", "4a", 0, 0, 0], ["P", "4c", 0.25, 0.25, 0.25]], "starting_structure": "a measured one from the Crystallography Open Database"}, "defect_in_r²SCAN": {"supercell_vectors_Å": [[-8.218, 0.0, 8.218], [0.0, 8.218, 8.218], [-8.218, 8.218, 0.0]], "the_16_nearest_atoms_from_the_guest_by_charge_Å": {"+1": [["P", 1.34, -1.3, -1.34], ["P", -1.35, -1.3, 1.33], ["P", 1.31, 1.36, 1.31], ["P", -1.32, 1.36, -1.32], ["Al", 2.75, -2.72, 0.03], ["Al", 0.03, -2.72, 2.75], ["Al", -0.04, -2.72, -2.76], ["Al", -2.76, -2.72, -0.04], ["Al", 2.74, 0.02, 2.74], ["Al", -2.75, 0.02, -2.75], ["Al", 2.75, 0.08, -2.76], ["Al", -2.76, 0.08, 2.75], ["Al", -0.04, 2.78, 2.74], ["Al", 2.74, 2.78, -0.05], ["Al", 0.03, 2.78, -2.74], ["Al", -2.74, 2.78, 0.04]], "0": [["P", -1.3, -1.38, 1.32], ["P", 1.32, -1.38, -1.31], ["P", 1.39, 1.22, 1.39], ["P", -1.39, 1.24, -1.4], ["Al", 2.75, 2.64, 0.0], ["Al", -2.74, 2.65, -0.01], ["Al", 0.01, 2.65, 2.75], ["Al", -0.01, 2.65, -2.75], ["Al", -2.73, -0.04, 2.73], ["Al", 2.73, -0.04, -2.73], ["Al", -2.73, -2.78, -0.02], ["Al", -0.01, -2.78, -2.74], ["Al", 2.74, -2.79, 0.02], ["Al", 0.02, -2.79, 2.74], ["Al", -2.76, -0.08, -2.77], ["Al", 2.78, -0.09, 2.77]], "-1, not settled": [["P", 1.29, -1.41, -1.3], ["P", -1.29, -1.41, 1.3], ["P", 1.36, 1.34, 1.37], ["P", -1.36, 1.34, -1.37], ["Al", 2.69, -0.04, -2.7], ["Al", -2.69, -0.04, 2.69], ["Al", 2.72, 2.71, 0.02], ["Al", -2.72, 2.71, -0.03], ["Al", 0.02, 2.72, 2.72], ["Al", -0.03, 2.72, -2.72], ["Al", 2.72, 0.0, 2.73], ["Al", -2.72, 0.0, -2.73], ["Al", 2.71, -2.77, 0.0], ["Al", -2.72, -2.77, -0.01], ["Al", 0.0, -2.77, 2.72], ["Al", -0.01, -2.77, -2.73]]}}}, "notes": {"on all the methods": ["Charges from +1 to −3 were calculated, in a supercell of 54 atoms whose images lie 11.6 Å apart. There, at one mean-value k-point, away from Γ, VASP relaxed 36 defect structures with PBEsol, and then, with r²SCAN, the best at each charge that the defect held. A relaxation stops, often at its first step in the second functional, once it is predicted to gain under 4 meV more in the first or 8 meV in the second (16 after its first step), and that gain is counted. One that runs out of steps may have up to 50 meV left. The size correction (after Kumagai and Oba) uses a static permittivity of 9.5. Of the structures in PBEsol, 16 began from random distortions, at charges of +1, 0, −1 and −2. Where PBEsol left other forms near the best there, the lowest few were relaxed in r²SCAN too. That stage found no clearly lower state that is counted.", "Only the nearest neighbours are listed, so longer bonds may be left out.", "Every value leaves out spin–orbit coupling, which in r²SCAN narrows the host's gap by 0.02 eV (1%).", "The host was relaxed with its symmetry kept. On a coarser k-mesh that both codes took, VASP's gap with the supercell's PAW files differs from our DFT code's in HSE06 by +0.004 eV (+0.2%), and in DD-RSH-CAM by +0.014 eV (+0.6%).", "DD-RSH-CAM's share of exact exchange comes from the electronic permittivity in r²SCAN, and wasn't made self-consistent. Fitted to the screening in the random-phase approximation on r²SCAN's bands, its inverse range is 1.23 Å⁻¹.", "The search can still miss a lower structure. In 91 settled defects of a random sample, twelve further random starting structures at each charge that they held lowered the least energy at some Fermi level by over 0.1 eV in 11, in r²SCAN's first supercell. The median of those falls was 0.4 eV (17% of the gap), and the largest 1.9 eV. Counting unstable charges too, 27 of 424 states fell by over 0.1 eV. This record's values include no such further random structures.", "To scale any error here, 0.1 eV is 4.4% of this crystal's gap in HSE06. The tests and other runs of ours that the methods' notes cite mostly used earlier builds of the programs."], "on r²SCAN": ["Aligned by the mean electrostatic potential, HSE06's valence-band top lies 0.30 eV below r²SCAN's, and its conduction-band bottom 0.05 eV above r²SCAN's, whose gap is 1.93 eV with the supercell's settings. Unless it is said below, a deep level stays put while those edges move, so its depth changes by that edge's shift.", "With r²SCAN, VASP also relaxed the states that are stable or nearly so in a larger supercell, of 128 atoms whose images lie 15.5 Å apart, and corrected them likewise. That changed their energies by +0.01 eV at +1, +0.12 eV at 0 and +0.10 eV at −1. The results include those changes, while the structures and the relaxation that follows a capture are the first cell's. Any other charge takes the change of the nearest one that was repeated. Counting from the valence-band top, the first cell alone gave (+1/0) at 1.16 eV; (0/−1) at 1.95 eV. A still larger cell might move (+1/0) by up to as much again, either way.", "At a charge of −1, with two unpaired electrons and 83% of the atoms' spin on one Ru, it has 4 P at 2.31 to 2.35 Å, where Al had 4 P at 2.37 Å. At a charge of 0, with one unpaired electron and 78% of the atoms' spin on one Ru, it has 4 P at 2.32 Å, where Al had 4 P at 2.37 Å. At a charge of +1, it has 4 P at 2.30 Å, where Al had 4 P at 2.37 Å.", "At a charge of 0 the defect can capture a hole from the valence-band top, which frees 1.26 eV. The atoms then move, by 1.8 amu^½ Å in mass-weighted distance, and give 0.24 eV to phonons, so the emission peaks at 1.02 eV. Of that relaxation, 0.06 eV is the correction for the cell's size, mostly for the ions' polarisation beyond it. The motion and its forces are only those within the cell. By the forces that set off that motion, the phonons' mean energy is 39 meV, and so the Huang–Rhys factor is 6.2. That makes the band 0.23 eV wide at half its height in the cold, and 0.29 eV at 300 K. The two states' parabolas cross 1.1 eV up, which is the classical barrier to capture without light. Any error in HSE06's gap passes into these energies. Stiff modes rule the phonons' mean energy, so the Huang–Rhys factor is a lower bound. This isn't the light of a transition within Ru's own d or f shells, which wasn't calculated. In our tests of an earlier version of this method in GaN, emission peaks were 0.15 to 0.9 eV too low, or 4 to 26% of its gap.", "Where Ru has a partly filled d or f shell, its levels are less sure, since r²SCAN misplaces such a shell. The spin isn't settled, since in the first supercell, with no unpaired electrons the charge of −1 lies only about 0.06 eV higher than with two.", "With the Fermi level at the valence-band top, the formation energy is 10.52 eV at a charge of −3. By these runs that charge is never stable, and in a larger cell the defect may not keep it.", "The chemical potentials rest on energies at 0 K in r²SCAN, by our DFT code, of the elements, the host and any competing phases, each relaxed within its symmetry and searched for lower magnetic states in small cells. Those phases were picked from lists of known and predicted crystals by earlier calculations and learned potentials' estimates, so one may have been missed. Unmeasured cells that seem to be only the host with a little of the guest weren't counted."], "on HSE06": ["Our DFT code then relaxed the perfect cell and seven of the defect's structures in HSE06, on the same lattice. The perfect cell's atoms hardly moved. The valence-band top is the perfect cell's highest level, moved by HSE06's step from its k-point to the true top, and the gap of 2.3 eV is HSE06's by our DFT code.", "At each structure's end our DFT code searched for a lower electronic state, with the net spin free. The atoms were held in that search, so it can miss a state that is lower only once they have moved. For the states that count it found none more than 0.03 eV lower.", "With r²SCAN, VASP also relaxed the states that are stable or nearly so in a larger supercell, of 128 atoms whose images lie 15.5 Å apart, and corrected them likewise. That changed their energies by +0.01 eV at +1, +0.12 eV at 0 and +0.10 eV at −1. HSE06 wasn't run in that cell, and its energies at those charges are given the same changes. A still larger cell might move a level by up to as much again, either way. Any other charge takes the change of the nearest one that was repeated.", "As the Fermi level rises through the gap, the defect's charge goes from +1 to 0, then −1. (+1/0) lies 1.13 eV above the valence-band top and 1.15 eV below the conduction-band bottom. (0/−1) lies 1.81 eV above the valence-band top and 0.48 eV below the conduction-band bottom.", "Counting from the valence-band top, the study from r²SCAN's energies, in the same gap, has (+1/0) at 1.26 eV; (0/−1) at 1.93 eV.", "At a charge of −1, with two unpaired electrons and 57% of the atoms' spin on one Ru, it has 4 P at 2.30 to 2.35 Å, where Al had 4 P at 2.37 Å. At a charge of 0, with one unpaired electron and 56% of the atoms' spin on one Ru, it has 4 P at 2.29 to 2.32 Å, where Al had 4 P at 2.37 Å. At a charge of +1, it has 4 P at 2.28 Å, where Al had 4 P at 2.37 Å.", "The defect's own relaxation in HSE06 gained 0.01 eV at +1, 0.01 eV at 0, 0.00 eV at −1, 0.00 eV at −2 and 0.01 eV at −3.", "At a charge of +1 the defect can capture an electron from the conduction-band bottom, which frees 1.15 eV. The atoms then move, by 1.8 amu^½ Å in mass-weighted distance, and give 0.25 eV to phonons, so the emission peaks at 0.90 eV. Of that relaxation, 0.06 eV is the correction for the cell's size, mostly for the ions' polarisation beyond it. The motion and its forces are only those within the cell. By the forces that set off that motion, the phonons' mean energy is 39 meV, and so the Huang–Rhys factor is 6.5. That makes the band 0.23 eV wide at half its height in the cold, and 0.29 eV at 300 K. The two states' parabolas cross 0.80 eV up, which is the classical barrier to capture without light. Any error in HSE06's gap passes into these energies. Stiff modes rule the phonons' mean energy, so the Huang–Rhys factor is a lower bound. This isn't the light of a transition within Ru's own d or f shells, which wasn't calculated. This hybrid's light, as it's calculated here, wasn't checked against measurement.", "Where Ru has a partly filled d or f shell, its levels are less sure, since its starting structures and spins come from semilocal functionals, and a hybrid too can misplace such a shell."], "on DD-RSH-CAM": ["Our DFT code then relaxed the perfect cell and seven of the defect's structures in DD-RSH-CAM, on the same lattice. The perfect cell's atoms hardly moved. The valence-band top is the perfect cell's highest level, moved by DD-RSH-CAM's step from its k-point to the true top, and the gap of 2.5 eV is DD-RSH-CAM's by our DFT code. DD-RSH-CAM's share of exact exchange falls from 100% at short range to 14% at long range, which is the inverse of the crystal's electronic permittivity, and is half way between at 0.4 Å.", "At each structure's end our DFT code searched for a lower electronic state, with the net spin free. The atoms were held in that search, so it can miss a state that is lower only once they have moved. For the states that count it found none more than 0.03 eV lower.", "With r²SCAN, VASP also relaxed the states that are stable or nearly so in a larger supercell, of 128 atoms whose images lie 15.5 Å apart, and corrected them likewise. That changed their energies by +0.01 eV at +1, +0.12 eV at 0 and +0.10 eV at −1. DD-RSH-CAM wasn't run in that cell, and its energies at those charges are given the same changes. A still larger cell might move a level by up to as much again, either way. Any other charge takes the change of the nearest one that was repeated.", "As the Fermi level rises through the gap, the defect's charge goes from +1 to 0, then −1. (+1/0) lies 1.19 eV above the valence-band top and 1.30 eV below the conduction-band bottom. (0/−1) lies 1.86 eV above the valence-band top and 0.63 eV below the conduction-band bottom.", "Counting from the valence-band top, the study from r²SCAN's energies, in HSE06's gap of 2.3 eV, has (+1/0) at 1.26 eV; (0/−1) at 1.93 eV. That puts (+1/0) 1.02 eV and (0/−1) 0.35 eV below HSE06's conduction-band bottom.", "At a charge of −1, with two unpaired electrons and 65% of the atoms' spin on one Ru, it has 4 P at 2.30 to 2.36 Å, where Al had 4 P at 2.37 Å. At a charge of 0, with one unpaired electron and 64% of the atoms' spin on one Ru, it has 4 P at 2.29 to 2.33 Å, where Al had 4 P at 2.37 Å. At a charge of +1, it has 4 P at 2.28 Å, where Al had 4 P at 2.37 Å.", "The defect's own relaxation in DD-RSH-CAM gained 0.01 eV at +1, 0.01 eV at 0, 0.01 eV at −1, 0.01 eV at −2 and 0.01 eV at −3.", "At a charge of +1 the defect can capture an electron from the conduction-band bottom, which frees 1.30 eV. The atoms then move, by 2.1 amu^½ Å in mass-weighted distance, and give 0.27 eV to phonons, so the emission peaks at 1.02 eV. Of that relaxation, 0.05 eV is the correction for the cell's size, mostly for the ions' polarisation beyond it. The motion and its forces are only those within the cell. By the forces that set off that motion, the phonons' mean energy is 39 meV, and so the Huang–Rhys factor is 7.0. That makes the band 0.24 eV wide at half its height in the cold, and 0.30 eV at 300 K. The two states' parabolas cross 0.95 eV up, which is the classical barrier to capture without light. Any error in DD-RSH-CAM's gap passes into these energies. Stiff modes rule the phonons' mean energy, so the Huang–Rhys factor is a lower bound. This isn't the light of a transition within Ru's own d or f shells, which wasn't calculated. This hybrid's light, as it's calculated here, wasn't checked against measurement.", "Where Ru has a partly filled d or f shell, its levels are less sure, since its starting structures and spins come from semilocal functionals, and a hybrid too can misplace such a shell."]}, "run_times": ["HSE06 single point, with a search for lower states, in our DFT code, 2 runs (54 atoms): 120 to 255 s each on 8 vCPUs (Intel Xeon).", "HSE06 relaxation, with a search for lower states, in our DFT code, 9 runs (54 atoms): 40 to 1,159 s each on 8 vCPUs (AMD EPYC, Intel Xeon).", "HSE06 band edges of the host in our DFT code (2 atoms): 8 s on 16 vCPUs (AMD EPYC).", "DD-RSH-CAM single point, with a search for lower states, in our DFT code, 2 runs (54 atoms): 97 to 579 s each on 8 vCPUs (AMD EPYC, Intel Xeon).", "DD-RSH-CAM relaxation, with a search for lower states, in our DFT code, 9 runs (54 atoms): 124 to 1,251 s each on 8 vCPUs (AMD EPYC, Intel Xeon).", "DD-RSH-CAM band edges of the host in our DFT code (2 atoms): 9 s on 16 vCPUs (AMD EPYC).", "HSE06 single point of a reference in our DFT code, 2 runs (1 to 2 atoms): 7 to 35 s each on 8 vCPUs (AMD EPYC).", "r²SCAN single point, with a search for lower states, in our DFT code, 4 runs (54 atoms): 42 to 111 s each on 8 vCPUs (AMD EPYC, Intel Xeon).", "r²SCAN single point of a reference in our DFT code, 2 runs (1 to 2 atoms): 3 to 6 s each on 8 vCPUs (AMD EPYC).", "G₀W₀ of the host in our DFT code (2 atoms): 8 s on 16 vCPUs (AMD EPYC).", "G₀W₀ of a doped supercell in our DFT code (54 atoms): 105 s on 16 vCPUs (Intel Xeon)."]}